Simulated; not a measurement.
{"formula": "Li3Ca2USe6", "space_group": "C2/m", "property": "effective masses", "method": {"name": "r²SCAN without spin–orbit coupling or phonons, as the bare bands' conductivity masses, averaged over each edge's carriers at 300 K", "program": "The DFT code and BoltzTraP2 26.3.1"}, "notes": ["A carrier's mass is the harmonic mean over directions.", "The distance to the next band is the least at one k-point, among the states within 0.1 eV of the edge.", "The moments are held in their order, which a real crystal may have lost at 300 K. Another order, even of nearly the same energy, can halve or double a heavy mass.", "Values are capped at 50 mₑ. A heavier mass is only rough, and the interpolation's noise can make it far too light.", "In reality an actinide's 5f bands are much changed by spin–orbit coupling and by correlation, which are left out, so the figures for any edge that is made of them are only a rough guide.", "The remaining notes are on the crystal's structure and ground state.", "A partly filled 5f shell has several states in r²SCAN, and a calculation can end in one that is up to 0.1 eV per atom above the lowest, with another gap and another ranking of the magnetic orders.", "The ground state's moments on uranium are the spins alone, without the orbital moments that spin–orbit coupling brings. The real moments on uranium, and their order, may be quite different, or they may vanish.", "r²SCAN puts the filled 5f levels of uranium too high and the empty ones too low, so the real gap may be much wider than r²SCAN's.", "With spin–orbit coupling a gap in r²SCAN is usually too narrow, so it needn't be nearer the real one than the gap without.", "r²SCAN can choose the wrong magnetic order, or give one to a crystal that really has none."], "caution": "Some of these results are doubtful; see the notes after them.", "values": {"electron_mass_mₑ": 6.2, "electron_masses_by_direction_mₑ": {"along a": 4.2, "along b": 4.3, "normal to the ab plane": "over 50"}, "electron_density_of_states_mass_mₑ": 14, "effective_density_of_conduction_states_at_300_K_per_cm3": 1.3e+21, "distance_to_the_next_conduction_band_of_its_spin_eV": 0.0, "hole_mass_mₑ": "over 50", "hole_masses_by_direction_mₑ": {"at 8° from [101]": "over 50", "along b": "over 50", "at 10° from [10−1]": "over 50"}, "hole_density_of_states_mass_mₑ": 25, "effective_density_of_valence_states_at_300_K_per_cm3": 3.1e+21, "distance_to_the_next_valence_band_of_its_spin_eV": 0.23}, "structure": {"cell": {"a": 7.102, "b": 12.372, "c": 6.859, "beta": 109.79}, "sites": [["Li", "2a", 0, 0, 0], ["Li", "4g", 0, 0.3479, 0], ["Ca", "4h", 0, 0.1683, 0.5], ["U", "2d", 0, 0.5, 0.5], ["Se", "4i", 0.2631, 0, 0.7463], ["Se", "8j", 0.2395, 0.3431, 0.7538]], "relaxed_in": "r²SCAN", "starting_structure": "a calculated one from the Alexandria database"}, "ground_state": {"method": "r²SCAN", "program": "dft", "energy_above_hull_meV_per_atom": 0, "magnetic_order": "antiferromagnetic"}, "notes_on_the_results": {"notes": ["Electrons: 4.22 mₑ along a, 4.34 along b and 66 normal to the ab plane, with a harmonic mean of 6.22. Their density-of-states mass, with all bands and valleys, is 13.6 mₑ. At the edge's own wavevector, the next band of its spin lies 0.13 eV higher. Among the states within 0.1 eV of the edge, that vertical distance falls to zero.", "Holes: 990 mₑ at 8° from [101], 1300 along b and 1400 at 10° from [10−1], with a harmonic mean of 1200. Their density-of-states mass, with all bands and valleys, is 24.5 mₑ. At the edge's own wavevector, the next band of its spin lies 0.25 eV lower. Among the states within 0.1 eV of the edge, that vertical distance falls to about 0.23 eV.", "The magnetic cell is twice as large as the crystal's primitive cell. That folds the bands, so the next band can be the same one, brought from another wavevector.", "The remaining notes are on the crystal's structure and ground state.", "The ground state's band edges weren't searched for again with spin–orbit coupling, so its gap with that may be too wide."], "on_the_method": {"known_error": "We have no test on magnets or on bands as narrow as its electrons' and holes', whose masses depend strongly on the functional, and whose real carriers often hop as small polarons."}}, "run_times": {"this_property": ["r²SCAN single point with band energies, 6 runs (24 atoms, 80 k-points, spin-polarised): from 32 s (bands at 2 k-points) to 3.2 min (bands at 320 k-points) on 16 vCPUs, summing to 11 min.", "BoltzTraP2, band interpolation and Boltzmann transport (24 atoms, 22 bands, 504 irreducible k-points): 9 s on 4 vCPUs (AMD EPYC).", "Together these used 3.0 vCPU-hours."]}}